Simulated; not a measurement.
{"formula": "MnCrTiO6", "space_group": "P4_2nm", "property": "magnetocrystalline anisotropy and orbital moments", "method": {"name": "r²SCAN with spin–orbit coupling, in the projected form, by second variation, without the spins' canting", "program": "dft", "known_error": "Our tests hardly cover such a crystal, and so don't give its error. r²SCAN has no unique form for spins that can tilt. On 60 random magnets with small cells, in the DFT code but with older PAW data and coarser k-meshes, the spin–orbit part in its multicollinear form, which we trust less, differed from the projected form's by a median of 21%, and had the other sign for 6."}, "notes": ["These values belong to the calculated collinear order, which may well not be the real one, and another order would have others.", "The anisotropy is for 0 K, and includes the dipolar energy. We haven't tested the orbital moments against measurements.", "An element's sites are numbered as they come in the structure.", "The remaining notes are on the crystal's structure and ground state.", "In our tests on oxides, the gap in r²SCAN with a U missed measured ones by 0.5 eV on average, and was about as often too wide as too narrow.", "r²SCAN+U can choose the wrong magnetic order, or give one to a crystal that really has none."], "caution": "Some of these results are doubtful; see the notes after them.", "values": {"anisotropy_constant_MJ_per_m3": 0.14, "anisotropy_energy_meV_per_magnetic_atom": 0.038, "easy_axis": "c", "direction_is_clear_of_the_known_error": false, "spin_magnetisation_T": 0.66, "orbital_moments_μB": {"spins along c": {"Mn": -0.014, "Cr": -0.029}, "spins along a": {"Mn": -0.014, "Cr": -0.027}}}, "structure": {"cell": {"a": 4.472, "c": 8.767}, "sites": [["Mn", "2a", 0, 0, 0], ["Cr", "2a", 0, 0, 0.3334], ["Ti", "2a", 0, 0, 0.6631], ["O", "4c", 0.1913, 0.1913, 0.1658], ["O", "4c", 0.1997, 0.1997, 0.8358], ["O", "4c", 0.2002, 0.2002, 0.4991]], "relaxed_in": "r²SCAN+U (U = 1.7 eV on Mn, 1 eV on Cr and 1.4 eV on Ti)", "starting_structure": "a calculated one from the Alexandria database"}, "ground_state": {"method": "r²SCAN+U", "program": "dft", "energy_above_hull_meV_per_atom": 37, "magnetic_order": "ferromagnetic", "kind_of_order_is_decided_in_this_method": false}, "notes_on_the_results": {"notes": ["These values may be far off, even in sign, since it is an insulator whose Cr has 2 of one spin's d orbitals, and none of the other's, over 80% full.", "Spin–orbit coupling is added to the collinear state by second variation. In r²SCAN the spin moments within atomic spheres are Mn 2.53, Cr 1.73, Ti 0.06, O2 −0.04 μB. This calculation leaves out the U, so its moments and gap differ from the ground state's. The magnetic atoms are taken to be those of Mn and Cr. Without spin–orbit coupling, and on a rough k-mesh, the gap is about 0.1 eV.", "The easy axis comes out as c. Spins at right angles to it, along a, cost 0.0385 meV per magnetic atom more, so K = 0.141 MJ/m³, to within about 0.011 from the k-points and their smearing. K is less than semilocal functionals usually miss by in an insulator, so which direction is easier isn't settled.", "In meV per magnetic atom, the energy along a less that along c is made of +0.0312 from spin–orbit coupling in second variation and +0.0073 from the dipolar fields between the atoms (without a sample's shape). Half the change in each element's spin–orbit energy is Mn −0.0094, Cr +0.0374, Ti +0.0016, O +0.0014. That splits what two elements cause together equally between them, and would add up to the first part if second order were exact.", "Orbital moments are means over a site's atoms, projected on orthogonalised (Löwdin) atomic orbitals, in second variation, and positive where parallel to the atom's spin.", "The anisotropy field 2|K|/M would be 0.53 T and the hardness 0.63, but no field, magnetic hardness or energy product is given as a value, since K's sign isn't settled.", "The dipolar part is summed over the spin density of the run without spin–orbit coupling. It leaves out each atom's field on itself, taking an atom to be all the points that lie nearest to it. With touching spheres as the atoms, it would be +0.0047 meV per magnetic atom, in place of +0.0073.", "In its projected form, r²SCAN sees the spin density only along the direction that is being tested, so a tilt of the spins away from that direction has no exchange field. Symmetry lets the spins cant when they lie along some of these directions. The projected form leaves out the energy of that canting, which can exceed the whole anisotropy, and reverse its sign. Second variation in the multicollinear form, which includes canting but can also give an ion a false anisotropy, above all one of spin ½, would make the whole energy along a less that along c +0.0326 meV per magnetic atom, in place of +0.0385.", "The finest k-mesh has 864 points, with a smearing of 0.05 eV. The directions are compared by their free energies at that smearing. The PAW data and the cutoff, of 594 eV, are the defaults of the DFT code.", "The remaining notes are on the crystal's structure and ground state.", "The magnetic order is undecided, since the lowest states are too close to rank with confidence.", "The gap depends on the order: in r²SCAN+U and on the same k-points, another state, with opposed spins and no net moment, has a gap that is 0.46 eV wider."]}, "run_times": {"this_property": ["r²SCAN single point (18 atoms, 108 k-points, spin-polarised): 33 s on 4 vCPUs (Intel Xeon).", "NumPy and SciPy, dipolar sum over the spin density: 13 s on 4 vCPUs (Intel Xeon).", "r²SCAN single point with force-theorem magnetic anisotropy, continued from the converged state, 2 runs (18 atoms, 108 k-points, 864-point k-mesh for the non-self-consistent bands, spin-polarised): 4.1 to 5.2 min each on 4 vCPUs (Intel Xeon).", "Together these used 40 vCPU-minutes."]}}